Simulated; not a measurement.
{"formula": "BaCaMgAu2", "space_group": "I-4m2", "property": "plasma frequency and Fermi velocity", "method": {"name": "r²SCAN", "program": "The DFT code and BoltzTraP2 26.3.1", "known_error": "In our tests on 28 metals, its plasma frequencies missed the measured ones by 13% in the median and were mostly too high, most of all in the magnets Fe and FeSn, at 1.7 and 2.6 times the measured."}, "notes": ["BoltzTraP2 interpolated the bands from 153 irreducible k-points. The sums over the Fermi surface are at 300 K, without spin–orbit coupling. The plasma frequency is Drude's, unscreened. All electrons are taken to have one mean free path λ, which isn't calculated. Correlations that make electrons heavier are left out."], "values": {"plasma_frequency_eV": 3.77, "rms_fermi_velocity_1e5_m_per_s": 4.8, "resistivity_times_mean_free_path_1e-16_ohm_m2": 18.5, "lowest_plasma_frequency_eV": 3.66, "highest_plasma_frequency_eV": 3.82, "resistivity_times_mean_free_path_along_best_axis_1e-16_ohm_m2": 17.8, "resistivity_times_mean_free_path_along_worst_axis_1e-16_ohm_m2": 20.0}, "structure": {"cell": {"a": 4.63, "c": 13.096}, "sites": [["Ba", "2a", 0, 0, 0], ["Ca", "2c", 0, 0.5, 0.25], ["Mg", "2d", 0, 0.5, 0.75], ["Au", "4e", 0, 0, 0.3893]], "relaxed_in": "r²SCAN", "starting_structure": "a calculated one from the Alexandria database"}, "ground_state": {"method": "r²SCAN", "program": "dft", "energy_above_hull_meV_per_atom": 82, "magnetic_order": "none"}, "notes_on_the_results": {"notes": ["The plasma frequency is 3.82 eV in the ab plane and 3.66 along c, with a root mean square of 3.77. On their own k-mesh, these sums have 0.66 states per eV and atom at the Fermi level.", "The resistivity times λ is 17.8 × 10⁻¹⁶ Ω m² in the ab plane and 20.0 along c, with a harmonic mean of 18.5."]}, "run_times": {"this_property": ["r²SCAN single point with band energies, 2 runs (5 atoms, 288 k-points): 14 s (bands at 60 k-points) and 15 s (bands at 153 k-points) on 4 vCPUs (AMD EPYC).", "r²SCAN single point with band energies (5 atoms, 288 k-points, bands at 320 k-points): 38 s on 16 vCPUs (Intel Xeon).", "BoltzTraP2, band interpolation and Boltzmann transport, 2 runs (5 atoms, 4 bands): 8 s (60 irreducible k-points) and 8 s (153 irreducible k-points) on 4 vCPUs (AMD EPYC).", "Together these used 13 vCPU-minutes."]}}